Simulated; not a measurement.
{"formula": "La3Mg2Pd6", "space_group": "Im-3m", "property": "relaxed structure and formation energy", "method": {"name": "r²SCAN", "program": "dft", "known_error": "On alloys and other crystals with few anions or none in our tests, it missed measured formation enthalpies by 0.05 eV per atom and volumes by 1.5% on average. Its competing phases and elements may have used any of our builds. Put on one zero, their energies agreed within 0.13 meV per atom in nine of ten, but about one magnetic run in fifty ended in another state."}, "notes": ["A learned potential took the relaxation's first steps, and DFT finished it. No distortion of lower symmetry was looked for, except any that an order of spins or orbitals brings, so the crystal may be unstable against one.", "The hull is built from a list of measured and predicted phases of these elements, in the same method. Most of those were relaxed by a learned potential and then loosely by DFT, which in a few left the potential's cell as it was.", "In our tests the cohesive energies of 22 transition metals missed by 0.4 eV per atom on average, and a compound carries its elements' errors in proportion.", "The states at the Fermi level are averaged over about 0.1 eV.", "The formation energy is relative to double hcp La, hcp Mg and fcc Pd (ferromagnetic in r²SCAN, unlike the real metal; the moments lower that metal by about 10 meV per Pd atom).", "Our list of phases has no other structure of this formula, so none was compared."], "caution": "Some of these results are doubtful; see the notes after them.", "structure": {"cell": {"a": 9.81}, "sites": [["La", "12e", 0.3027, 0, 0], ["Mg", "8c", 0.25, 0.25, 0.25], ["Pd", "24h", 0, 0.3365, 0.3365]], "relaxed_in": "r²SCAN", "before_relaxation": {"source": "a calculated one from the Alexandria database", "space_group": "Im-3m", "cell": {"a": 9.859}, "sites": [["La", "12e", 0.3031, 0, 0], ["Mg", "8c", 0.25, 0.25, 0.25], ["Pd", "24h", 0, 0.3365, 0.3365]]}}, "values": {"formation_energy_eV_per_atom": -0.761, "energy_above_hull_meV_per_atom": 50, "cohesive_energy_eV_per_atom": 4.38, "band_gap_eV": 0.0, "states_at_fermi_level_per_eV_per_atom": 0.48, "unenhanced_sommerfeld_coefficient_mJ_per_K2_per_mol_of_atoms": 1.13, "density_g_per_cm3": 7.77, "volume_Å3_per_atom": 21.45, "magnetic_order": "ferromagnetic", "kind_of_order_is_decided_in_this_method": true, "net_moment_μB_per_formula_unit": 1.16, "dimensions_of_bonding": 3, "is_polar": false, "nearest_neighbours_Å": {"Mg–Pd": 2.73, "La–Pd": 2.98}, "neighbours": {"La": "8 Pd (4 at 2.98 and 4 at 3.32 Å) and 4 Mg at 3.51 Å", "Mg": "6 Pd at 2.73 Å and 6 La at 3.51 Å [icosahedron]", "Pd": "2 Mg at 2.73 Å, 6 Pd (4 at 2.83 and 2 at 3.21 Å) and 4 La (2 at 2.98 and 2 at 3.32 Å)"}, "shortest_distances_of_other_pairs_Å": {"La–La": 3.87}, "lowest_mixture_of_other_formulas": [{"formula": "La3Pd5", "space_group": "Fdd2", "share_of_atoms": 0.364, "formation_energy_eV_per_atom": -0.879, "structure_is_by_analogy": true}, {"formula": "MgPd", "space_group": "Pm-3m", "share_of_atoms": 0.364, "formation_energy_eV_per_atom": -0.717, "structure_is_from": "the Materials Project"}, {"formula": "LaPd", "space_group": "Cmcm", "share_of_atoms": 0.273, "formation_energy_eV_per_atom": -0.844, "structure_is_from": "the Materials Project"}], "energy_above_that_mixture_meV_per_atom": 50}, "notes_on_the_results": {"notes": ["DFT often gives a metal weak moments that the real one lacks, so this one's may not be real."]}, "run_times": {"relaxation_and_ground_state": ["The learned potential PET-MAD, first guess at the structure, which DFT may not use (22 atoms): 11 s on 4 vCPUs (Intel Xeon).", "r²SCAN single point, 4 runs (22 atoms): from 23 s (5×5×5 k-mesh, light settings) to 43 s (6×6×6 k-mesh) on 4 vCPUs (Intel Xeon), summing to 2.3 min.", "r²SCAN single point, 10 runs (spin-polarised): from 5 s (22 atoms, 5×5×5 k-mesh, light settings) to 2.5 min (44 atoms, 64 k-points, light settings) on 16 vCPUs, summing to 8.4 min.", "r²SCAN relaxation, 3 runs (22 atoms): from 7 s (5×5×5 k-mesh, 5 steps) to 77 s (5×5×5 k-mesh, spin-polarised, 6 steps) on 16 vCPUs, summing to 1.9 min.", "r²SCAN single point with band energies (22 atoms, 6×6×6 k-mesh, bands at 29 k-points, spin-polarised): 53 s on 16 vCPUs (Intel Xeon).", "Together these used 3.1 vCPU-hours."]}}